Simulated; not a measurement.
{"material": "Pm-3m NbRh₃(110) on P6₃/mcm Zr₅Ge₃(10-10)", "family": "joints between two conductors", "design": {"substrate": "Zr5Ge3", "film": "NbRh3", "fit": 1}, "method": "One abrupt interface between two stoichiometric slabs in vacuum, at 0 K, with the film strained to the substrate. Indices are on the axes of each space group's standard setting. Each crystal was relaxed beforehand in r²SCAN+rVV10 in VASP. The learned potential PET-MAD ranked its faces and endings, and with D3 chose the arrangement, and but for magnetic metals and some other magnets set the film's thinning and inner displacements and each slab's far face, which DFT holds as they are. r²SCAN+rVV10 in our DFT code (PAW, 480 eV, dipole correction) relaxed up to 6 Å on each side of the interface, and the same atoms of each slab alone, for up to three pairs of endings. The values are those of the pair with the highest work of separation less the cost of its two cuts, which is the potential's less what the bare slabs gain in DFT.", "check_against_measurements": {"summary": "The works were compared with published values for 30 pairs. The 6 pairs of solid elements, whose values rest on estimated surface energies, were 0.27 J/m² off (root mean square), but the 24 of a metal on a carbide, nitride or boride, mostly measured as liquid drops and then raised by 28% (the median by which the solid metals' calculated surface energies exceed their liquids' measured surface tensions), were 1.3 J/m² too high on average, and their differences hardly beat predicting none (1.15 against 1.26 J/m²). The work functions of 41 faces, nearly all of elements, were 0.31 eV off, and 0.11 eV too low on average. Works between other compounds, and the distance, are unchecked. About a fifth of the library was added after this comparison: most of its magnets, ordered alloys and semimetals, every crystal of over 24 atoms, and those with Pr, Nd or a noble gas.", "properties": {"work of separation": {"bar": "missed, with an error in a change of 1.18 J/m², against a bar of 0.45 and 1.44 for predicting no change", "least_change_taken_as_resolved": "1.45 J/m²"}, "contact potential": {"bar": "missed, with an error in a change of 0.41 eV, against a bar of 0.30 and 0.82 for predicting no change", "least_change_taken_as_resolved": "0.45 eV"}}}, "warnings": ["Nothing tests how far the two crystals would react in time, or whether this interface could be grown. Other faces, endings or oxygen contents can give very different values."], "substrate": {"formula": "Zr5Ge3", "space_group": "P6_3/mcm", "lattice_lengths_A": [8.062, 8.062, 5.594], "face": "(10-10)", "cells_in_the_ending": 1, "outer_planes_before_relaxing": "Zr₂, Zr₂ at 0.6 Å, Ge₂ at 0.9 Å, Ge₂ at 2.5 Å", "on_the_relaxed_bare_face": "each element's outermost atom lies at a depth of 0.0 Å for Zr and 0.4 Å for Ge", "bare_work_function_eV": 3.58}, "film": {"formula": "NbRh3", "space_group": "Pm-3m", "lattice_lengths_A": [3.86, 3.86, 3.86], "face": "(110)", "cells_in_the_ending": 1, "outer_planes_before_relaxing": "Rh₂, NbRh at 1.4 Å, Rh₂ at 2.7 Å", "on_the_relaxed_bare_face": "each element's outermost atom lies at a depth of 0.0 Å for Rh and 1.2 Å for Nb", "note": "The lattice lengths are the unstrained crystal's, and the bare levels the strained film's.", "bare_work_function_eV": 4.37}, "fit": "2 cells of NbRh₃(110) on 1 of Zr₅Ge₃(10-10), with [1-10] along [0001], in 45.1 Å² and 72 atoms; the film is strained by +4.4% and +2.5% in the plane and −2.0% along its normal", "values": {"work_of_separation_J_per_m2": 4.95, "shortest_distance_across_A": 2.47, "contact_potential_eV": 0.79}, "standard_errors": {"work_of_separation_J_per_m2": 0.03, "contact_potential_eV": 0.05, "shortest_distance_across_A": 0.05}, "definitions": {"work_of_separation_J_per_m2": "The energy to part the interface into two relaxed slabs, with the film still strained.", "shortest_distance_across_A": "The shortest distance between an atom of the substrate and one of the film.", "contact_potential_eV": "The film's work function less the substrate's, on the bare faces that join.", "standard_errors": "Rough allowances for tied endings, a field in a slab, charge in r²SCAN's bands or a semimetal's gap on the k-mesh. They aren't statistical, and leave out the method's own error."}, "search": ["the learned potential PET-MAD, with D3's dispersion, relaxed 72 placings of 9 pairs of endings, and has a work of separation of 5.15 J/m² for this one", "Zr₅Ge₃ ends, before relaxing and in one cell of its face, in Zr₂, Zr₂ at 0.6 Å, Ge₂ at 0.9 Å, Ge₂ at 2.5 Å", "NbRh₃ ends, before relaxing and in one cell of its face, in Rh₂, NbRh at 1.4 Å, Rh₂ at 2.7 Å"], "other_endings": ["in the same DFT with Zr₅Ge₃ ending in Zr₂Ge₂, Zr₂ at 1.8 Å, Zr₂ at 2.3 Å, Ge₂ at 2.7 Å, which ranks 0.11 J/m² behind: contact potential +0.68 eV and work of separation 4.89 J/m², with a bare work function of 3.69 eV for Zr₅Ge₃ and Rh–Ge nearest across (its joined cell's furthest atom, of Ge, moved 0.46 Å)", "in the same DFT with NbRh₃ ending in Rh, NbRh at 1.4 Å, Rh₂ at 2.7 Å (the cut goes through a plane of Rh₂, and leaves it partly filled, with Rh), which ranks 0.24 J/m² behind: contact potential +0.60 eV and work of separation 4.97 J/m², with a bare work function of 4.18 eV for NbRh₃ and Rh–Ge nearest across (its joined cell's furthest atom, of Rh, moved 2.48 Å; less sure, for a rearranged joined cell and a rearranged bare slab)", "another pair of endings ties with the first, in this ranking or in the potential's alone, so its values could have come first"], "bonding": "shortest distance across 2.47 Å (Rh–Zr, the film's atom first); contacts within 1.17 times their covalent radii and 0.7 Å of both atoms' shortest: Rh–Zr 20.0 per nm² at 2.47–2.88 Å, Rh–Ge 8.9 per nm² at 2.76–2.78 Å", "structure": {"cell_A": [[5.594, 0.0, 0.0], [0.0, 8.062, 0.0], [0.0, 0.0, 40.32]], "symbols": "Zr Zr Ge Ge Zr Zr Zr Zr Ge Ge Ge Ge Zr Zr Zr Zr Zr Zr Ge Ge Zr Zr Zr Zr Ge Ge Ge Ge Zr Zr Zr Zr Nb Rh Rh Rh Nb Rh Rh Rh Nb Rh Rh Rh Nb Rh Rh Rh Nb Rh Rh Rh Nb Rh Rh Rh Nb Rh Rh Rh Nb Rh Rh Rh Nb Rh Rh Rh Nb Rh Rh Rh", "substrate_atoms": 32, "positions_from_the_learned_potential_A": [[1.39, 2.22, 7.47], [4.19, 5.84, 7.47], [1.4, 5.01, 7.44], [4.2, 3.06, 7.44], [1.4, 7.06, 9.16], [4.2, 1.0, 9.16], [2.8, 4.03, 9.77], [5.59, 4.03, 9.76], [4.2, 6.5, 10.1], [1.4, 1.56, 10.1], [1.4, 5.6, 11.68], [4.2, 2.46, 11.68], [2.8, 8.06, 12.06], [0.0, 8.06, 12.06], [4.2, 5.05, 12.61], [1.4, 3.01, 12.61], [1.4, 6.08, 14.39], [4.2, 1.98, 14.39], [1.4, 0.9, 14.39], [4.2, 7.16, 14.39], [1.4, 3.02, 16.14], [4.2, 5.06, 16.16], [2.79, 8.04, 16.69], [0.01, 8.04, 16.69], [4.2, 2.53, 17.05], [1.4, 5.56, 17.13], [1.4, 1.67, 18.63], [4.2, 6.37, 18.7], [2.8, 4.0, 19.23], [0.01, 4.01, 19.23], [4.2, 0.94, 19.29], [1.4, 7.2, 19.54], [4.2, 7.89, 32.8], [1.4, 7.89, 32.88], [5.57, 1.84, 31.8], [2.82, 1.85, 31.81], [1.39, 7.89, 30.37], [4.2, 7.9, 30.35], [2.79, 1.85, 29.04], [0.0, 1.85, 29.04], [4.2, 7.9, 27.7], [1.4, 7.9, 27.7], [5.59, 1.85, 26.36], [2.8, 1.85, 26.36], [1.4, 7.86, 25.03], [4.2, 7.9, 25.03], [2.79, 1.87, 23.71], [5.59, 1.87, 23.71], [4.19, 7.99, 22.42], [1.4, 7.87, 22.41], [0.11, 1.83, 21.07], [2.69, 1.82, 21.07], [4.2, 3.86, 32.8], [1.4, 3.86, 32.88], [5.57, 5.88, 31.8], [2.82, 5.88, 31.81], [1.39, 3.86, 30.37], [4.2, 3.86, 30.35], [2.79, 5.88, 29.04], [0.0, 5.88, 29.04], [4.2, 3.86, 27.7], [1.4, 3.86, 27.7], [5.59, 5.88, 26.36], [2.8, 5.88, 26.36], [1.39, 3.9, 25.0], [4.2, 3.87, 25.04], [2.8, 5.86, 23.71], [5.59, 5.87, 23.71], [4.19, 3.77, 22.39], [1.4, 3.94, 22.3], [5.48, 5.9, 21.09], [2.91, 5.9, 21.09]], "relaxed_positions_A": [[1.39, 2.22, 7.47], [4.19, 5.84, 7.47], [1.4, 5.01, 7.44], [4.2, 3.06, 7.44], [1.4, 7.06, 9.16], [4.2, 1.0, 9.16], [2.8, 4.03, 9.77], [5.59, 4.03, 9.76], [4.2, 6.5, 10.1], [1.4, 1.56, 10.1], [1.4, 5.6, 11.68], [4.2, 2.46, 11.68], [2.8, 8.06, 12.06], [0.0, 8.06, 12.06], [4.2, 5.05, 12.61], [1.4, 3.01, 12.61], [1.4, 6.08, 14.39], [4.2, 1.98, 14.39], [1.4, 0.9, 14.39], [4.2, 7.16, 14.39], [1.4, 3.02, 16.15], [4.2, 5.07, 16.16], [2.8, 8.05, 16.7], [0.0, 8.05, 16.7], [4.2, 2.53, 17.06], [1.4, 5.57, 17.14], [1.4, 1.65, 18.61], [4.2, 6.41, 18.71], [2.79, 4.0, 19.22], [0.01, 4.0, 19.22], [4.2, 0.98, 19.32], [1.4, 7.22, 19.59], [4.19, 7.86, 32.81], [1.39, 7.86, 32.9], [5.57, 1.81, 31.82], [2.82, 1.81, 31.82], [1.39, 7.86, 30.39], [4.19, 7.86, 30.37], [2.79, 1.81, 29.06], [0.0, 1.81, 29.06], [4.19, 7.86, 27.71], [1.4, 7.86, 27.71], [5.59, 1.82, 26.38], [2.8, 1.82, 26.38], [1.4, 7.83, 25.04], [4.19, 7.85, 25.05], [2.81, 1.83, 23.71], [5.58, 1.83, 23.71], [4.19, 7.95, 22.41], [1.4, 7.82, 22.41], [0.13, 1.8, 21.08], [2.67, 1.8, 21.08], [4.19, 3.83, 32.81], [1.39, 3.83, 32.9], [5.57, 5.84, 31.82], [2.82, 5.84, 31.82], [1.39, 3.83, 30.39], [4.19, 3.83, 30.37], [2.79, 5.84, 29.06], [0.0, 5.85, 29.06], [4.19, 3.83, 27.71], [1.4, 3.83, 27.71], [5.59, 5.85, 26.38], [2.8, 5.85, 26.38], [1.4, 3.86, 25.0], [4.19, 3.84, 25.05], [2.78, 5.84, 23.73], [5.6, 5.84, 23.73], [4.19, 3.73, 22.41], [1.4, 3.91, 22.32], [5.48, 5.86, 21.09], [2.9, 5.86, 21.09]], "largest_force_eV_per_A": 0.021}, "run_times": ["structure search with the learned potential PET-MAD and D3 (72 atoms): 255 s on 16 vCPUs (AMD EPYC).", "r²SCAN+rVV10 relaxation of a slab in our DFT code, 7 runs (32 to 72 atoms): 28 to 145 s each on 16 vCPUs (AMD EPYC, Intel Xeon).", "r²SCAN+rVV10 single point of a slab in our DFT code, 7 runs (32 to 72 atoms): 22 to 362 s each on 16 vCPUs (AMD EPYC, Intel Xeon)."]}